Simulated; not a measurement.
{"formula": "YAl2Si2", "space_group": "P-3m1", "property": "electron–phonon coupling and superconductivity", "method": {"name": "Harmonic phonons and their coupling to the electrons by linear response in r²SCAN, without spin–orbit coupling, and then the isotropic Eliashberg equations, with an assumed μ* of 0.13, the conventional value (arXiv:cond-mat/9604124), which we take at the phonons' root mean square energy", "program": "dft", "known_error": "In our tests on 39 superconductors it gave 0.3 to 5.5 times the measured transition temperature, and typically 1.3 times, on 20 its λ was typically 1.5 times the value inferred from experiment, and a few metals that hardly superconduct, or don't, got transitions of up to 12 K."}, "notes": ["The mesh of phonons stands for a supercell 13 Å wide. The electrons' smearing of 0.4 eV, with which the phonons were calculated, can hide a weak charge-density wave. For the sums over the Fermi surface, the phonons and their coupling were interpolated onto a much denser mesh.", "With an eighth of the points on the mesh for the Fermi surface, λ comes out within 1%. The full mesh's density of states is within 3% of the converged one. The phonons' own mesh wasn't refined. At q = (0.5, 0, 0) and q = (0.5, 0, 0.5) in the reciprocal axes of the cell that is given, where a distortion would double the primitive cell, the phonons are merely interpolated, so an instability there could be missed.", "A transition temperature of zero means that none was found down to 0.1 K."], "structure": {"cell": {"a": 4.179, "c": 6.619}, "sites": [["Y", "1a", 0, 0, 0], ["Al", "2d", "1/3", "2/3", 0.3578], ["Si", "2d", "1/3", "2/3", 0.7384]], "relaxed_in": "r²SCAN", "starting_structure": "a measured one from the Crystallography Open Database"}, "values": {"electron_phonon_coupling_lambda": 0.28, "lambda_by_the_element_that_moves": {"Y": 0.08, "Al": 0.1, "Si": 0.09}, "three_lowest_branches_share_of_lambda_percent": 36, "most_strongly_coupled_share_of_the_zone_that_gives_half_of_lambda_percent": 39, "superconducting_temperature_K": 0.0, "superconducting_temperature_at_other_mu_star_K": {"0.10": 0, "0.16": 0}, "superconducting_temperature_anisotropic_K": 0.0, "sommerfeld_coefficient_with_phonon_enhancement_mJ_per_K2_per_mol_of_formula_units": 4.6, "states_of_both_spins_at_fermi_level_per_eV_per_atom": 0.31, "plasma_energy_eV": 4.7, "root_mean_square_fermi_speed_1e6_m_per_s": 0.75, "coupling_weighted_logarithmic_mean_phonon_energy_meV": 21, "coupling_weighted_root_mean_square_phonon_energy_meV": 28, "lambda_times_mean_square_phonon_energy_meV2": 220, "phonon_energy_below_which_half_of_lambda_lies_meV": 21, "highest_phonon_energy_meV": 48}, "measured": ["Measured: Sommerfeld coefficient 1.18 mJ/(K²·mol of atoms) (CaAl2Si2 type, polycrystal, trace of Al impurity, relaxation calorimetry)."], "ground_state": {"method": "r²SCAN", "program": "dft", "energy_above_hull_meV_per_atom": 0, "magnetic_order": "none"}, "run_times": {"this_property": ["r²SCAN single point, 2 runs (5 atoms): 4 s (144 k-points) and 11 s (1,125 k-points) on 4 vCPUs (Intel Xeon).", "r²SCAN relaxation (5 atoms, 450 k-points, 2 steps): 7 s on 4 vCPUs (Intel Xeon).", "r²SCAN DFPT electron–phonon coupling with its ground state, Boltzmann resistivity and Eliashberg equations (5 atoms, 486 k-points, 18-point q-mesh, 9,216-point fine k- and q-mesh): 16 min on 16 vCPUs (Intel Xeon).", "Together these used 4.2 vCPU-hours."]}}